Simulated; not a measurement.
{"formula": "ZnGe2F6", "space_group": "C2/c", "property": "band gap", "method": {"name": "HSE06, without phonons or spin–orbit coupling, but for the values that name the coupling", "program": "dft", "known_error": "In our tests on ten ionic halides to which it gave 4 to 6 eV, HSE06 was 1.1 to 2.6 eV narrower than the measured band gap."}, "notes": ["Coordinates of k are in the reciprocal axes of the conventional cell."], "caution": "The crystal's structure or ground state is in some doubt; see the notes after the results.", "values": {"band_gap_eV": 5.5, "gap_type": "direct", "valence_top_at": "zone-boundary point k = (0, 1, 0)", "conduction_bottom_at": "zone-boundary point k = (0, 1, 0)", "least_direct_gap_eV": 5.5, "band_gap_with_spin_orbit_eV": 5.5}, "structure": {"cell": {"a": 10.577, "b": 12.151, "c": 5.927, "beta": 126.97}, "sites": [["Zn", "4e", 0, 0.054, 0.25], ["Ge", "8f", 0.1818, 0.3806, 0.1847], ["F", "8f", 0.1039, 0.0698, 0.6863], ["F", "8f", 0.1856, 0.1489, 0.4117], ["F", "8f", 0.1494, 0.5157, 0.2664]], "relaxed_in": "r²SCAN+rVV10", "starting_structure": "a calculated one from the Alexandria database"}, "ground_state": {"method": "r²SCAN+rVV10", "program": "dft", "energy_above_hull_meV_per_atom": 120, "band_gap_eV": 4.6, "magnetic_order": "none"}, "notes_on_the_results": {"notes": ["Spin–orbit coupling doesn't change the gap in r²SCAN on this structure, and so is taken not to change HSE06's.", "The remaining notes are on the crystal's structure and ground state.", "The crystal's relaxation moved far from the starting structure."]}, "run_times": {"this_property": ["HSE06 single point with band energies (18 atoms, 24 k-points, bands at 5 k-points): 27 s on 16 vCPUs (AMD EPYC).", "r²SCAN single point (18 atoms, 36 k-points): 10 s on 4 vCPUs (AMD EPYC).", "r²SCAN single point (18 atoms, 135 k-points): 11 s on 16 vCPUs (AMD EPYC).", "r²SCAN single point with band energies, 3 runs (18 atoms, 36 k-points): from 7 s (bands at 36 k-points) to 13 s (bands at 89 k-points) on 16 vCPUs (AMD EPYC), summing to 28 s.", "r²SCAN+SOC single point with band energies (18 atoms, 36 k-points, with a search for the band edges over many further k-points): 15 s on 16 vCPUs (AMD EPYC).", "Together these used 22 vCPU-minutes.", "Of these, the runs added for a study of the band edges with spin–orbit coupling (methods run: r²SCAN, r²SCAN+SOC) used 15 vCPU-minutes.", "A calculation may also rest on runs that weren't added for it."]}}